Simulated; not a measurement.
{"film": "amorphous In–Ga–Zn oxide (In:Ga:Zn = 2:1:1)", "defect": "one H in an oxygen vacancy", "method": "Plane-wave PAW DFT in VASP 6.6.1, with the potentials In_d, Ga_d_GW, Zn, O and H, at 450 eV, in a periodic amorphous cell of about 72 metal atoms, made self-consistent at the one k-point (¼, ¼, ¼). Each run begins with a rough one in PBEsol, which in a charged cell gives a BRMIX warning, as it starts from neutral atoms. Every run is a single point at a structure that r²SCAN relaxed in our DFT code, in a cell that a learned potential had quenched. A defect's structure is a minimum from a search about one site. It needn't be the lowest there, nor its charge the stable one. The cell has one defect for about 100 O, and a uniform background cancels any charge. Its O are matched to the perfect film's by the least movement, which also names any vacant site, and a distance from the defect is from the nearest of that site and its H. r²SCAN and LAK are meta-GGAs, and HSE06 is a screened hybrid. A quadrupole coupling, as NMR sees it, is C_Q = eQV_zz/h, where V_zz is the largest principal value in size of the electric field gradient at the nucleus, with the atoms at rest and no spin. η is that tensor's asymmetry, from 0 to 1, and near 1 the sign of C_Q means little. Q is 2.85783 for ²H, −25.58 for ¹⁷O, 772 for ¹¹⁵In, 107 for ⁷¹Ga and 122 for ⁶⁷Zn, in mb (Pyykkö, Mol. Phys. 116, 1328, 2018), the last good to 8%. The cores are frozen, so their polarisation is left out. The atoms described are any H, any hydroxyl's O, the nearest metal to any H on metal and, where electrons are trapped, the nearby metal or pair of metals whose spheres gain most s electrons in r²SCAN. Beside an H, those must also match the metals that hold the electrons in our DFT code. If that leaves no O or no metal, the most changed one is added, which is that within 4 Å whose 1s level the defect moves most, up or down. In, Ga and Zn count as bonded to O within 2.65, 2.35 and 2.5 Å, and to H within 2.45, 2.2 and 2.25, and H to O within 1.3.", "film's_making": "The film is modelled by 8 cubic, periodic and stoichiometric cells of 171 atoms, with no surface and no hydrogen of their own. A learned potential cooled each from a melt, at 10 K/ps from 1,900 to 700 K, at no pressure. r²SCAN relaxed the cells to zero pressure, though a cube keeps a shear stress of about 1 GPa, and aged them: it put a vacancy (neutral, and +2) or a proton at each O, or a hydride beside each metal atom, relaxed, undid that and relaxed again, and kept any form that was over 0.04 eV lower with no O–O or metal–metal bond. A wider search can still find lower ones. A sputtered or ALD film isn't made so, and its structure may differ.", "known_errors": "Against PySCF's r²SCAN with all electrons in 11 small molecules, the gradients at In, Ga and Zn were on average 10 to 12% too small with the usual potentials, and 2 to 4% with semicore ones, which free the next s and p shells. With either they were about 4% too small at O, and 3% too large at H. In four cells of amorphous InGaZnO₄, semicore potentials raised In's by 10%, Ga's by 9% and Zn's by 4%. No value here is corrected for that. In five defects' cells with the usual potentials, a cutoff of 600 eV or four k-points moved an element's in r²SCAN by under 1% on average. No larger cell was tried, and no second code has repeated a film.", "lab_check": "Against seven measured couplings of Zn, Ga and O in crystalline oxides and hydroxides, r²SCAN's median miss was 20%, which misses our bar of 15%, LAK's 20% and HSE06's 18%. r²SCAN's were 20 to 26% too small at three Ga, 43% at the one Zn, and up to 17% too large at three O. With semicore potentials, which we tried afterwards, its median miss was 18%. We found none at In or H, or in a film.", "series": "Quadrupole couplings: single H atoms in oxygen vacancies in amorphous In–Ga–Zn oxide (In:Ga:Zn = 2:1:1)", "cell": {"name": "cell 7, site 149", "atoms_with_no_defect": "In36 Ga18 Zn18 O99", "side_Å": 13.11, "film's_density_g/cm³": 6.1}, "charge": "+1", "hydrogen_is": "H on metal", "metals_about_the_vacant_site_in_the_perfect_film": "In3Zn", "atoms_within_4_Å_of_the_defect_or_described_below,_by_their_numbers_in_this_cell,_xyz_in_Å": "the vacant site: -0.07 -0.03 0.10; H 170: 0.00 0.00 0.00; In 21: 1.77 -0.31 -0.07; In 33: -0.01 2.28 0.92; O 120: -1.95 1.49 0.61; Zn 67: -1.77 0.10 2.06; In 28: -0.51 -1.91 -1.80; O 161: 1.11 -2.38 -0.58; O 160: -0.05 0.55 2.74; O 76: 1.95 1.83 0.39; O 108: 0.56 -0.37 -2.74; O 92: -2.44 -1.12 -1.38; O 78: 0.00 2.68 -1.51; O 148: 2.52 -1.10 1.74; In 32: -3.15 0.78 -0.90; Zn 71: 1.08 -1.00 3.14; O 80: -2.77 -1.44 1.72; O 134: 3.31 -0.62 -1.46; O 84: 0.33 -2.72 2.61; Zn 57: -1.51 -2.94 2.29; In 29: 2.11 2.99 -1.51; In 1: 1.78 -3.37 1.28", "about_this_form": ["The film doesn't go back once this defect is undone, so its changes include a lasting rearrangement."], "nuclei": [{"nucleus": "²H of atom 170", "is": "an H on metal", "neighbours_(and_how_many_O_each_metal_has)": "In at 1.80 Å (4 O); nearest O at 2.52 and 2.69 Å", "C_Q_MHz": {"r²SCAN": 0.043, "LAK": 0.045, "HSE06": 0.044}, "η": {"r²SCAN": 0.41, "LAK": 0.42, "HSE06": 0.41}}, {"nucleus": "¹⁷O of atom 160", "is": "the most changed O within 4 Å", "neighbours_(and_how_many_O_each_metal_has)": "Zn at 1.90 Å (4 O), Zn at 1.96 Å (4 O), In at 2.15 Å (5 O), In at 2.51 Å (6 O)", "from_the_defect_Å": 2.7, "in_the_perfect_film": "Zn at 1.89 Å (4 O), Zn at 1.89 Å (4 O), In at 2.06 Å (5 O)", "moved_from_there_Å": 0.41, "in_the_perfect_film_in_r²SCAN": {"C_Q_MHz": 3.82, "η": 0.38}, "C_Q_MHz": {"r²SCAN": -1.29, "LAK": -1.22, "HSE06": -1.3}, "η": {"r²SCAN": 0.3, "LAK": 0.48, "HSE06": 0.1}}, {"nucleus": "¹¹⁵In of atom 21", "is": "the nearest metal to an H on metal", "neighbours": "O at 2.10, 2.11, 2.20 and 2.22 Å; H at 1.80 Å; nearest metal In at 3.28 Å", "from_the_defect_Å": 1.8, "in_the_perfect_film": "O at 2.09, 2.09, 2.09, 2.15 and 2.21 Å; nearest metal In at 3.14 Å", "moved_from_there_Å": 0.3, "in_the_perfect_film_in_r²SCAN": {"C_Q_MHz": 92, "η": 0.99}, "C_Q_MHz": {"r²SCAN": -240, "LAK": -240, "HSE06": -251}, "η": {"r²SCAN": 0.32, "LAK": 0.31, "HSE06": 0.29}}], "other_atoms_within_4_Å": {"columns": "the atom (and its neighbours), its distance from the defect in Å, C_Q in MHz in the perfect film in r²SCAN, the same here in r²SCAN, LAK and HSE06, and η here in r²SCAN", "rows": ["In 33 (6 O) 2.45 -244 -278 -276 -290 0.72", "O 120 (In3Zn) 2.47 -3.09 -3.62 -3.43 -3.81 0.22", "Zn 67 (4 O) 2.60 27.2 -28.6 -28.9 -30.2 0.74", "In 28 (5 O) 2.67 175 253 250 267 0.18", "O 161 (In3Zn) 2.69 -1.50 -2.60 -2.40 -2.78 0.19", "O 76 (In4) 2.70 -1.04 -1.95 -1.88 -1.98 0.30", "O 108 (In2Ga) 2.83 4.65 3.77 3.46 3.98 0.39", "O 92 (In4) 3.00 -2.37 -2.74 -2.62 -2.83 0.54", "O 78 (In3Zn) 3.08 2.95 2.76 2.65 2.81 0.66", "O 148 (In3Zn) 3.24 2.62 2.40 2.16 2.60 0.37", "In 32 (4 O) 3.34 -260 -231 -227 -247 0.94", "Zn 71 (4 O) 3.39 -15.3 9.9 10.1 10.2 0.85", "O 80 (InGaZn2) 3.45 3.28 3.72 3.52 3.84 0.72", "O 134 (In2Ga) 3.67 5.30 4.84 4.51 5.07 0.78", "O 84 (InZn2) 3.70 2.76 4.03 3.76 4.20 0.53", "Zn 57 (4 O) 3.92 23.1 24.8 25.3 25.3 0.64", "In 29 (5 O) 3.96 -173 -176 -173 -185 0.68", "In 1 (6 O) 3.99 -218 -250 -247 -265 0.19"]}, "run_times": ["r²SCAN ground state, with core levels and field gradients, in VASP, 2 runs (171 atoms): 644 to 954 s each on 16 vCPUs (AMD EPYC, Intel Xeon).", "LAK ground state, with core levels and field gradients, in VASP (171 atoms): 776 s on 16 vCPUs (AMD EPYC).", "HSE06 ground state, with core levels and field gradients, in VASP (171 atoms): 3,331 s on 16 vCPUs (AMD EPYC)."]}